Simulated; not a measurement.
{"material": "amorphous SiO₂/largely crystalline HfO₂ with an oxide layer of 75% Na and 25% Dy", "family": "dipole layers between amorphous silica and largely crystalline hafnia", "design": {"dopant": "Na", "codopant": "Dy", "share": 25}, "added_cations_1e14_per_cm2": {"Dy": 1.81, "Na": 5.44}, "method": "Learned potentials made this structure. NEP89 quenched the two films, and PET-MAD relaxed them, and then, with every mass set to 25 u, melted the middle of the stack at 5000 K, held it at 3200 K for 4.5 ps, cooled it to 1400 K in 9 ps and then to 100 K, and relaxed it. r²SCAN in our DFT code at 500 eV (PAW, Γ point, dipole correction) then relaxed it for up to 12 steps, towards 0.12 eV/Å. Atoms tagged 0 stayed where the potentials put them, and those tagged 2 moved as one body. The undoped stacks' and crystalline oxides' values were calculated beforehand in our DFT code, with the same PAW files. A threshold shift is the vacuum step of a blank, which is the same stack with a layer of HfO₂, less this stack's. The learned potential is poor for open 4f shells, so it melted Y in place of Dy, and only the DFT relaxation tells the two apart. There Dy is trivalent, with its 4f electrons held in the core, so their levels are left out of the gap.", "check_against_measurements": "This method missed its check: for six elements, differences between mean shifts were 0.32 V off, where 0.25 was allowed and predicting no change gives 0.44. That supports a large change's direction, and not its size. The other quantities are unchecked. Measured with Dy alone, in other stacks: about −0.25 V from a 1 nm cap, of which an unknown share reached the interface (Van Elshocht et al., Journal of Vacuum Science and Technology B 27, 209, 2009). No measured shift was compared for Na.", "limits": "There is no silicon channel, gate metal or fixed charge, and the layer was put at the interface by hand. The potentials have no explicit long-range electrostatics. PET-MAD's energies favour large dipoles more than r²SCAN's do, so it probably exaggerates differences between layers. The slab's free faces can set its gap. The melt's height is fixed by an assumed volume for each oxide, which the added thickness mostly repeats.", "note": "This is one small glass. Its step scatters from glass to glass by 0.6 to 1.2 V, depending on the layer, so only the mean of many is a prediction. A state's shares are as our DFT code divides it among the atoms, and another division would give other shares.", "caution": "Some of these results are doubtful; see the notes after them.", "zero_of_the_shifts": "The blank only adds HfO₂ to HfO₂, which should shift nothing, yet its vacuum step lies 0.26 ± 0.05 V from that of the stack with no layer, for an unknown cause. So the zero of these shifts is unsure by about that much, and those from the blank were mostly more negative than the measured ones.", "threshold_shift_of_all_cells_V": {"mean": -1.34, "standard_error": 0.082, "cells": 127, "mean_from_the_stack_with_no_layer": -1.087}, "r2SCAN": {"vacuum_step_hafnia_less_silica_eV": -0.896, "slab_gap_eV": 4.06, "highest_filled_state_shares": {"Si": 0.01, "O": 0.95, "Hf": 0.02, "Na": 0.01, "Dy": 0.01}, "lowest_empty_state_shares": {"Si": 0.0, "O": 0.47, "Hf": 0.4, "Na": 0.12, "Dy": 0.01}, "threshold_shift_V": -0.578, "largest_force_left_eV_per_angstrom": 0.054, "dopants": {"Dy": {"effective_coordination_number": 4.98, "oxygen_bond_angstrom": 2.259, "share_of_its_oxygens_on_Si": 0.58, "share_of_its_oxygens_on_Hf": 0.67}, "Na": {"effective_coordination_number": 5.02, "oxygen_bond_angstrom": 2.453, "share_of_its_oxygens_on_Si": 0.42, "share_of_its_oxygens_on_Hf": 0.71}}, "Si_O_Si_bridges": 43, "oxygens_on_one_Si": 10, "O_O_bonds": 0}, "structure_from_the_learned_potentials": {"cell_angstrom": [10.5, 10.5, 28.0], "elements": "Si Si O O O O O Si O O Si O O O Si O O O Si O O Si Si O O O O Si O O O O Si O Si O Si O Si O O O O O Si O Si Si Si O O Si Si O O O O O O Si O O O O O Si O Si Si O Si O O O O Hf O Hf Hf Hf O O O O O O Hf Hf Hf O O O Hf Hf Hf O O O O O Hf O O O O Hf Hf O O Hf O Hf O O O Hf Hf O O O Hf Hf O O Hf O Hf Hf O Hf O Hf O O O O O O O O O O O O O O O Na Na O O Na Dy Dy O Na Na Na", "tags": "00011101010000001100100100011011000111101101111110000000010110110001011022212212211211211212211211212222111122221212121212111122212211111111222211111111111111", "positions_angstrom": [[7.484, 8.54, 6.105], [7.099, 0.85, 6.094], [1.597, 6.34, 5.763], [3.642, 9.93, 13.2], [7.148, 3.506, 13.988], [5.37, 7.896, 12.801], [4.735, 9.194, 8.772], [1.482, 7.996, 11.06], [6.748, 2.186, 5.228], [0.514, 0.705, 10.835], [2.865, 2.581, 6.23], [6.34, 3.605, 7.338], [8.898, 7.745, 6.152], [1.711, 3.65, 5.794], [1.023, 4.974, 6.405], [5.766, 0.5, 6.994], [6.614, 2.315, 10.993], [8.508, 4.971, 12.15], [5.43, 6.338, 5.869], [4.28, 2.982, 5.59], [6.032, 0.047, 12.188], [6.027, 9.98, 8.244], [9.657, 0.68, 7.924], [9.779, 2.882, 11.181], [5.428, 6.012, 7.484], [2.886, 7.628, 7.72], [1.308, 4.886, 8.007], [5.762, 3.718, 10.708], [1.501, 6.556, 10.25], [9.919, 5.189, 6.213], [6.66, 0.204, 9.516], [0.622, 4.808, 12.384], [6.574, 5.019, 8.121], [10.076, 2.051, 8.718], [5.82, 3.424, 5.797], [1.724, 2.961, 10.109], [5.193, 9.446, 13.078], [0.729, 2.55, 13.787], [0.609, 4.153, 13.944], [6.456, 7.503, 5.439], [8.462, 0.197, 11.362], [9.969, 5.096, 9.944], [7.07, 8.876, 7.653], [1.756, 4.844, 14.817], [8.13, 4.753, 13.762], [6.588, 4.698, 9.692], [9.83, 4.474, 11.417], [6.914, 0.717, 11.004], [9.796, 10.095, 10.633], [3.097, 2.569, 7.83], [2.08, 8.963, 5.634], [1.762, 10.338, 6.464], [2.645, 7.499, 6.115], [8.332, 1.097, 7.114], [2.472, 10.2, 7.908], [7.482, 9.965, 5.294], [10.321, 6.966, 8.164], [2.492, 8.847, 10.128], [4.007, 6.961, 5.426], [0.591, 5.879, 9.088], [3.431, 1.095, 10.293], [2.395, 1.121, 5.71], [9.497, 10.022, 9.043], [4.329, 3.528, 9.914], [0.201, 0.15, 6.794], [9.241, 6.435, 7.042], [7.943, 5.784, 7.734], [0.297, 2.198, 10.147], [3.154, 8.936, 8.642], [10.434, 8.668, 11.104], [3.214, 2.424, 9.463], [5.884, 4.93, 5.141], [5.727, 4.29, 20.842], [5.73, 7.791, 20.836], [8.255, 0.797, 21.036], [9.434, 8.848, 16.105], [8.252, 7.795, 21.033], [4.471, 0.79, 22.42], [7.864, 2.673, 17.15], [9.72, 4.293, 22.431], [3.001, 7.788, 21.027], [4.601, 5.089, 15.046], [4.105, 1.062, 17.885], [0.48, 0.804, 20.838], [7.479, 7.957, 16.238], [0.429, 7.951, 15.187], [4.472, 4.289, 22.425], [5.801, 4.618, 18.634], [5.849, 0.622, 18.765], [5.761, 2.543, 22.799], [3.334, 7.455, 15.554], [0.476, 4.291, 20.848], [9.721, 7.794, 22.42], [5.053, 3.528, 13.902], [7.198, 8.061, 18.196], [3.321, 2.536, 22.854], [1.996, 9.569, 19.105], [5.08, 1.803, 14.956], [0.512, 9.545, 22.782], [5.445, 4.447, 12.087], [1.889, 9.541, 21.315], [0.478, 7.79, 20.838], [3.005, 0.794, 21.029], [3.322, 9.539, 22.84], [6.916, 6.195, 19.097], [2.088, 0.547, 17.81], [2.975, 5.638, 16.2], [6.615, 2.573, 19.087], [8.571, 6.049, 22.853], [9.724, 0.795, 22.423], [5.731, 0.801, 20.84], [1.885, 2.541, 21.328], [9.625, 4.61, 14.458], [5.76, 9.542, 22.787], [1.478, 5.345, 17.672], [7.137, 6.043, 21.325], [0.067, 1.148, 15.21], [8.252, 4.294, 21.045], [6.752, 0.956, 16.986], [3.322, 6.044, 22.851], [2.126, 8.805, 14.424], [7.139, 9.545, 21.323], [1.869, 2.298, 19.163], [6.775, 4.28, 16.985], [4.859, 0.199, 16.029], [9.084, 10.24, 14.813], [4.469, 7.788, 22.415], [1.884, 6.038, 21.327], [8.573, 9.544, 22.851], [0.757, 3.519, 18.115], [0.511, 6.046, 22.799], [7.137, 2.545, 21.33], [2.897, 10.159, 16.051], [8.98, 2.241, 15.635], [7.296, 9.772, 19.294], [3.45, 2.908, 12.941], [4.231, 5.496, 17.884], [7.59, 6.189, 14.175], [0.228, 10.355, 16.909], [9.382, 3.019, 18.36], [8.573, 2.543, 22.859], [5.76, 6.042, 22.792], [0.513, 2.54, 22.802], [3.001, 4.29, 21.042], [5.439, 9.228, 17.705], [5.763, 9.537, 14.645], [1.227, 2.24, 16.661], [9.734, 7.185, 13.252], [0.617, 7.536, 18.575], [1.849, 7.81, 12.603], [9.163, 8.394, 18.086], [9.601, 10.484, 19.137], [5.829, 7.143, 14.8], [2.456, 1.168, 12.39], [1.173, 10.472, 13.888], [2.974, 4.858, 11.673], [3.877, 8.022, 18.844], [7.413, 1.132, 14.229]]}, "structure_after_r2SCAN": {"cell_angstrom": [10.5, 10.5, 28.0], "elements": "Si Si O O O O O Si O O Si O O O Si O O O Si O O Si Si O O O O Si O O O O Si O Si O Si O Si O O O O O Si O Si Si Si O O Si Si O O O O O O Si O O O O O Si O Si Si O Si O O O O Hf O Hf Hf Hf O O O O O O Hf Hf Hf O O O Hf Hf Hf O O O O O Hf O O O O Hf Hf O O Hf O Hf O O O Hf Hf O O O Hf Hf O O Hf O Hf Hf O Hf O Hf O O O O O O O O O O O O O O O Na Na O O Na Dy Dy O Na Na Na", "tags": "00011101010000001100100100011011000111101101111110000000010110110001011022212212211211211212211211212222111122221212121212111122212211111111222211111111111111", "positions_angstrom": [[7.484, 8.54, 6.105], [7.099, 0.85, 6.094], [1.597, 6.34, 5.763], [3.665, 9.957, 13.114], [7.169, 3.583, 13.996], [5.357, 7.884, 12.759], [4.735, 9.194, 8.772], [1.486, 8.001, 11.048], [6.748, 2.186, 5.228], [0.541, 0.702, 10.802], [2.865, 2.581, 6.23], [6.34, 3.605, 7.338], [8.898, 7.745, 6.152], [1.711, 3.65, 5.794], [1.023, 4.974, 6.405], [5.766, 0.5, 6.994], [6.623, 2.327, 10.993], [8.502, 4.955, 12.102], [5.43, 6.338, 5.869], [4.28, 2.982, 5.59], [6.055, 0.026, 12.124], [6.027, 9.98, 8.244], [9.657, 0.68, 7.924], [9.813, 2.882, 11.176], [5.428, 6.012, 7.484], [2.886, 7.628, 7.72], [1.308, 4.886, 8.007], [5.783, 3.73, 10.696], [1.498, 6.562, 10.237], [9.919, 5.189, 6.213], [6.682, 0.233, 9.482], [0.627, 4.868, 12.32], [6.574, 5.019, 8.121], [10.076, 2.051, 8.718], [5.82, 3.424, 5.797], [1.745, 2.959, 10.097], [5.205, 9.442, 13.012], [0.785, 2.627, 13.713], [0.65, 4.225, 13.879], [6.456, 7.503, 5.439], [8.485, 0.222, 11.329], [9.959, 5.083, 9.903], [7.07, 8.876, 7.653], [1.79, 4.949, 14.728], [8.158, 4.814, 13.722], [6.615, 4.702, 9.684], [9.831, 4.478, 11.381], [6.937, 0.73, 10.974], [9.815, 10.1, 10.617], [3.097, 2.569, 7.83], [2.08, 8.963, 5.634], [1.762, 10.338, 6.464], [2.645, 7.499, 6.115], [8.332, 1.097, 7.114], [2.472, 10.2, 7.908], [7.482, 9.965, 5.294], [10.321, 6.966, 8.164], [2.501, 8.849, 10.126], [4.007, 6.961, 5.426], [0.589, 5.879, 9.082], [3.468, 1.106, 10.275], [2.395, 1.121, 5.71], [9.506, 10.012, 9.03], [4.353, 3.546, 9.897], [0.201, 0.15, 6.794], [9.241, 6.435, 7.042], [7.943, 5.784, 7.734], [0.32, 2.199, 10.136], [3.154, 8.936, 8.642], [10.444, 8.673, 11.088], [3.238, 2.438, 9.457], [5.884, 4.93, 5.141], [5.827, 4.457, 20.71], [5.829, 7.957, 20.703], [8.355, 0.964, 20.904], [9.482, 8.943, 16.021], [8.352, 7.962, 20.901], [4.57, 0.957, 22.287], [7.915, 2.824, 17.008], [9.82, 4.46, 22.299], [3.1, 7.954, 20.894], [4.622, 5.165, 14.973], [4.166, 1.18, 17.761], [0.58, 0.97, 20.706], [7.539, 8.053, 16.163], [0.49, 8.028, 15.15], [4.572, 4.455, 22.293], [5.889, 4.767, 18.515], [5.924, 0.79, 18.636], [5.86, 2.709, 22.667], [3.395, 7.564, 15.496], [0.576, 4.457, 20.716], [9.821, 7.96, 22.288], [5.073, 3.589, 13.857], [7.267, 8.204, 18.114], [3.421, 2.703, 22.722], [2.082, 9.719, 18.985], [5.105, 1.821, 14.812], [0.612, 9.712, 22.65], [5.487, 4.497, 12.055], [1.989, 9.708, 21.183], [0.578, 7.956, 20.705], [3.104, 0.96, 20.897], [3.422, 9.705, 22.708], [7.006, 6.333, 18.983], [2.155, 0.702, 17.702], [3.017, 5.752, 16.113], [6.692, 2.734, 18.945], [8.671, 6.215, 22.721], [9.824, 0.961, 22.291], [5.831, 0.967, 20.708], [1.985, 2.707, 21.196], [9.667, 4.692, 14.405], [5.86, 9.708, 22.655], [1.543, 5.48, 17.589], [7.237, 6.21, 21.192], [0.111, 1.233, 15.124], [8.352, 4.46, 20.913], [6.789, 1.114, 16.842], [3.422, 6.21, 22.719], [2.169, 8.889, 14.369], [7.239, 9.712, 21.191], [1.958, 2.455, 19.041], [6.859, 4.46, 16.858], [4.903, 0.248, 15.937], [9.141, 10.32, 14.716], [4.569, 7.955, 22.282], [1.984, 6.204, 21.195], [8.673, 9.711, 22.719], [0.81, 3.66, 18.023], [0.611, 6.212, 22.667], [7.236, 2.711, 21.198], [2.934, 10.266, 15.949], [9.034, 2.331, 15.52], [7.371, 9.951, 19.156], [3.466, 3.01, 12.882], [4.319, 5.641, 17.763], [7.658, 6.275, 14.098], [0.285, 10.465, 16.816], [9.434, 3.156, 18.227], [8.673, 2.71, 22.726], [5.86, 6.209, 22.659], [0.612, 2.707, 22.67], [3.101, 4.456, 20.91], [5.512, 9.363, 17.592], [5.785, 9.553, 14.569], [1.268, 2.373, 16.567], [9.879, 7.119, 13.272], [0.718, 7.727, 18.44], [1.866, 7.816, 12.584], [9.221, 8.532, 18.011], [9.686, 10.633, 19.013], [5.887, 7.187, 14.761], [2.505, 1.238, 12.352], [1.216, 10.538, 13.803], [3.028, 4.98, 11.674], [3.928, 8.159, 18.688], [7.443, 1.185, 14.188]]}, "notes_on_the_results": {"known_limit": "Where our DFT code holds a lanthanide's 4f shell in the core, it uses pslibrary's PAW files with an added f projector. That projector was set by agreement with VASP, so a repeat in VASP isn't wholly independent. "}, "run_times": ["melt and quench of 2 cells with the learned potential PET-MAD, 64 runs (158 atoms): 2,603 to 5,170 s each on 4 vCPUs (AMD EPYC, Intel Xeon).", "r²SCAN relaxation in our DFT code, 127 runs (158 atoms): 119 to 779 s each on 16 vCPUs (AMD EPYC, Intel Xeon).", "HSE06 single point in our DFT code, 4 runs (158 atoms): 431 to 1,361 s each on 16 vCPUs (AMD EPYC, Intel Xeon)."]}